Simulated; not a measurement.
{"material": "amorphous SiO₂/largely crystalline HfO₂ with an oxide layer of 50% Gd and 50% Y", "family": "dipole layers between amorphous silica and largely crystalline hafnia", "design": {"dopant": "Y", "codopant": "Gd", "share": 50}, "added_cations_1e14_per_cm2": {"Gd": 3.63, "Y": 3.63}, "method": "Learned potentials made this structure. NEP89 quenched the two films, and PET-MAD relaxed them, and then, with every mass set to 25 u, melted the middle of the stack at 5000 K, held it at 3200 K for 4.5 ps, cooled it to 1400 K in 9 ps and then to 100 K, and relaxed it. r²SCAN in VASP at 420 eV (PAW, Γ point, dipole correction) then relaxed it for up to 12 steps, towards 0.12 eV/Å. Atoms tagged 0 stayed where the potentials put them, and those tagged 2 moved as one body. A threshold shift is the vacuum step of a blank, which is the same stack with a layer of HfO₂, less this stack's. The learned potential is poor for open 4f shells, so it melted Y in place of Gd, and only the DFT relaxation tells the two apart. There Gd is trivalent, with its 4f electrons held in the core, so their levels are left out of the gap. Our DFT code has no PAW file of Eu, Gd or Yb with 4f in the core, so VASP calculated these cells. The undoped ones are our DFT code's.", "check_against_measurements": "This method missed its check: for six elements, differences between mean shifts were 0.32 V off, where 0.25 was allowed and predicting no change gives 0.44. That supports a large change's direction, and not its size. The other quantities are unchecked. Measured with Gd alone, in other stacks: about −0.35 V from a cap of unknown dose, though +0.11 V without the gate's silicon overlayer (Caraveo-Frescas et al., Applied Physics Letters, 2012). Measured with Y alone, in other stacks: −0.14 V for 0.1 nm of its oxide, and −0.22 V for 0.7 nm (Zheng et al., IEEE Transactions on Electron Devices, 2022).", "limits": "There is no silicon channel, gate metal or fixed charge, and the layer was put at the interface by hand. The potentials have no explicit long-range electrostatics. PET-MAD's energies favour large dipoles more than r²SCAN's do, so it probably exaggerates differences between layers. The slab's free faces can set its gap. The melt's height is fixed by an assumed volume for each oxide, which the added thickness mostly repeats.", "note": "This is one small glass. Its step scatters from glass to glass by 0.6 to 1.2 V, depending on the layer, so only the mean of many is a prediction. A state's shares are of its weight inside VASP's PAW spheres, and another division would give other shares.", "zero_of_the_shifts": "The blank only adds HfO₂ to HfO₂, which should shift nothing, yet its vacuum step lies 0.26 ± 0.05 V from that of the stack with no layer, for an unknown cause. So the zero of these shifts is unsure by about that much, and those from the blank were mostly more negative than the measured ones.", "threshold_shift_of_all_cells_V": {"mean": -0.5, "standard_error": 0.072, "cells": 128, "mean_from_the_stack_with_no_layer": -0.236}, "r2SCAN": {"vacuum_step_hafnia_less_silica_eV": -0.196, "slab_gap_eV": 3.17, "highest_filled_state_shares": {"O": 0.88, "Si": 0.0, "Hf": 0.0, "Y": 0.03, "Gd": 0.09}, "lowest_empty_state_shares": {"O": 0.48, "Si": 0.49, "Hf": 0.0, "Y": 0.0, "Gd": 0.02}, "threshold_shift_V": -0.754, "largest_force_left_eV_per_angstrom": 0.091, "dopants": {"Gd": {"effective_coordination_number": 4.75, "oxygen_bond_angstrom": 2.251, "share_of_its_oxygens_on_Si": 0.41, "share_of_its_oxygens_on_Hf": 0.47}, "Y": {"effective_coordination_number": 5.54, "oxygen_bond_angstrom": 2.298, "share_of_its_oxygens_on_Si": 0.47, "share_of_its_oxygens_on_Hf": 0.42}}, "Si_O_Si_bridges": 42, "oxygens_on_one_Si": 12, "O_O_bonds": 0}, "structure_from_the_learned_potentials": {"cell_angstrom": [10.5, 10.5, 29.0], "elements": "O O O O Si O O Si O O O Si O O Si O O Si O O O O O O O O O O Si O Si O Si O O Si O Si O O O O Si O Si O O Si O O Si Si Si O O Si O O O O O Si Si O Si Si O Si Si Si O O O O O O O O O O Hf Hf Hf Hf Hf O Hf O O Hf Hf O O O O O O O O Hf O O O Hf Hf O Hf O O Hf Hf O Hf O O Hf O O O O O O Hf O O Hf Hf Hf O O Hf Hf Hf O Hf O O O O O O O O O Y O Gd O Y Y O O O Gd Gd Gd O O O O O Y O O", "tags": "01000010101100001000110010110110011101110110101010101000111111100011011021212121222121112212122222112212122111122221211112211211211122221111122111111111111111111111", "positions_angstrom": [[1.927, 1.31, 7.518], [6.605, 8.978, 14.413], [3.949, 4.829, 5.746], [0.362, 1.265, 5.397], [1.901, 1.433, 5.885], [4.692, 8.739, 5.262], [8.474, 7.981, 12.605], [2.369, 4.428, 5.876], [0.934, 3.599, 12.01], [0.579, 6.617, 7.32], [3.77, 5.48, 13.716], [5.667, 0.456, 12.788], [9.398, 4.539, 7.097], [5.057, 4.369, 7.947], [8.849, 8.543, 5.942], [2.846, 0.21, 5.37], [1.552, 0.961, 11.719], [0.757, 1.27, 8.634], [10.086, 7.746, 5.221], [2.122, 8.178, 5.741], [8.523, 4.785, 12.619], [5.82, 3.927, 10.407], [7.41, 8.107, 5.309], [7.438, 3.297, 8.323], [5.348, 3.42, 13.014], [5.612, 6.641, 6.556], [4.91, 10.463, 9.526], [2.908, 9.334, 11.032], [5.364, 5.053, 6.516], [4.859, 8.112, 9.677], [4.966, 3.012, 11.501], [6.166, 9.104, 7.38], [8.04, 3.655, 6.846], [3.344, 2.953, 11.161], [0.644, 5.704, 13.6], [8.683, 6.987, 8.809], [9.86, 1.13, 7.829], [1.748, 2.521, 11.172], [5.419, 1.447, 11.524], [1.02, 2.505, 9.663], [2.357, 2.89, 5.323], [8.823, 7.98, 10.104], [7.454, 7.704, 13.904], [6.804, 4.389, 6.035], [5.082, 5.994, 14.476], [1.598, 4.3, 7.332], [6.363, 6.527, 13.577], [5.981, 8.136, 6.073], [8.859, 10.445, 11.623], [1.528, 5.65, 5.122], [8.809, 0.764, 13.076], [9.491, 1.085, 6.242], [6.405, 4.416, 8.982], [8.904, 10.156, 5.79], [3.611, 9.394, 7.568], [0.962, 7.053, 5.803], [5.715, 4.766, 15.352], [0.368, 8.889, 11.552], [9.961, 5.772, 9.21], [0.931, 10.377, 9.468], [7.35, 5.918, 8.883], [9.21, 8.86, 11.458], [4.492, 9.371, 10.714], [8.875, 8.168, 7.516], [4.966, 9.235, 8.459], [0.256, 5.11, 7.835], [5.39, 9.501, 12.046], [9.468, 7.627, 16.236], [3.306, 9.262, 5.969], [1.445, 10.011, 10.962], [9.217, 2.285, 13.296], [8.444, 2.309, 6.022], [2.538, 6.655, 23.816], [4.281, 10.287, 18.739], [2.534, 1.406, 23.819], [1.033, 5.439, 18.038], [6.036, 9.096, 23.875], [5.93, 2.537, 19.268], [4.283, 1.446, 21.865], [5.769, 7.499, 18.82], [9.537, 5.284, 22.345], [4.286, 2.699, 23.449], [0.787, 7.948, 23.447], [2.518, 3.911, 17.586], [7.785, 7.948, 23.446], [2.343, 0.271, 20.201], [0.967, 6.562, 19.671], [9.529, 0.404, 20.207], [7.785, 1.448, 21.864], [0.786, 2.698, 23.448], [0.714, 1.78, 19.468], [2.537, 9.096, 23.878], [2.666, 2.654, 19.375], [0.788, 4.17, 22.059], [0.782, 1.447, 21.863], [2.536, 3.847, 23.876], [9.535, 6.652, 23.817], [7.783, 6.698, 21.862], [6.161, 0.207, 20.295], [2.367, 9.518, 18.528], [6.034, 6.655, 23.817], [9.536, 3.844, 23.87], [2.525, 5.422, 20.302], [2.538, 0.034, 22.35], [9.472, 9.589, 18.638], [6.036, 1.406, 23.819], [6.036, 5.284, 22.346], [9.337, 4.059, 15.836], [9.583, 5.734, 20.107], [7.698, 6.406, 19.496], [6.176, 9.443, 18.63], [7.786, 9.421, 22.059], [6.036, 0.035, 22.349], [9.537, 9.092, 23.87], [6.037, 3.846, 23.874], [7.743, 1.718, 19.781], [4.284, 6.696, 21.86], [0.686, 0.288, 18.073], [4.158, 5.047, 18.115], [2.895, 7.697, 19.15], [6.079, 5.445, 20.294], [4.286, 4.169, 22.06], [4.286, 7.946, 23.447], [0.698, 2.944, 17.776], [2.882, 9.685, 16.577], [7.786, 2.699, 23.447], [9.661, 4.461, 17.717], [4.249, 1.48, 19.784], [4.286, 9.419, 22.06], [3.969, 2.7, 16.812], [4.398, 9.23, 15.219], [4.312, 6.295, 19.625], [9.538, 0.034, 22.347], [0.79, 9.42, 22.06], [2.536, 5.284, 22.347], [7.786, 4.171, 22.058], [5.792, 9.734, 16.713], [0.498, 7.898, 15.772], [7.778, 0.427, 18.201], [0.53, 8.448, 19.134], [4.507, 7.227, 15.414], [9.536, 1.402, 23.82], [0.785, 6.695, 21.862], [9.336, 2.863, 19.371], [0.404, 3.534, 14.33], [1.804, 1.791, 14.603], [5.947, 3.712, 17.288], [7.163, 0.819, 13.36], [7.443, 3.724, 14.1], [7.505, 0.225, 15.751], [8.459, 7.152, 15.052], [9.463, 10.408, 14.29], [4.707, 0.56, 14.1], [2.128, 6.643, 14.727], [3.723, 2.946, 14.675], [10.157, 5.483, 11.776], [9.253, 6.653, 17.528], [6.948, 2.317, 15.879], [8.969, 9.145, 16.713], [2.169, 4.403, 15.648], [7.679, 4.786, 18.249], [1.206, 10.176, 15.07], [8.002, 8.455, 19.366], [2.676, 8.871, 14.155]]}, "structure_after_r2SCAN": {"cell_angstrom": [10.5, 10.5, 29.0], "elements": "O O O O Si O O Si O O O Si O O Si O O Si O O O O O O O O O O Si O Si O Si O O Si O Si O O O O Si O Si O O Si O O Si Si Si O O Si O O O O O Si Si O Si Si O Si Si Si O O O O O O O O O O Hf Hf Hf Hf Hf O Hf O O Hf Hf O O O O O O O O Hf O O O Hf Hf O Hf O O Hf Hf O Hf O O Hf O O O O O O Hf O O Hf Hf Hf O O Hf Hf Hf O Hf O O O O O O O O O Y O Gd O Y Y O O O Gd Gd Gd O O O O O Y O O", "tags": "01000010101100001000110010110110011101110110101010101000111111100011011021212121222121112212122222112212122111122221211112211211211122221111122111111111111111111111", "positions_angstrom": [[1.927, 1.31, 7.518], [6.55, 9.16, 14.311], [3.949, 4.829, 5.746], [0.362, 1.265, 5.397], [1.901, 1.433, 5.885], [4.692, 8.739, 5.262], [8.414, 8.149, 12.531], [2.369, 4.428, 5.876], [0.902, 3.717, 11.947], [0.579, 6.617, 7.32], [3.718, 5.61, 13.619], [5.638, 0.563, 12.724], [9.398, 4.539, 7.097], [5.057, 4.369, 7.947], [8.849, 8.543, 5.942], [2.846, 0.21, 5.37], [1.56, 1.056, 11.682], [0.757, 1.27, 8.634], [10.086, 7.746, 5.221], [2.122, 8.178, 5.741], [8.503, 4.964, 12.581], [5.817, 3.992, 10.387], [7.41, 8.107, 5.309], [7.438, 3.297, 8.323], [5.312, 3.519, 12.95], [5.612, 6.641, 6.556], [4.92, 10.484, 9.496], [2.902, 9.388, 11.014], [5.364, 5.053, 6.516], [4.847, 8.132, 9.686], [4.911, 3.103, 11.453], [6.166, 9.104, 7.38], [8.04, 3.655, 6.846], [3.299, 3.074, 11.065], [0.614, 5.811, 13.595], [8.701, 6.997, 8.804], [9.86, 1.13, 7.829], [1.71, 2.623, 11.127], [5.314, 1.527, 11.46], [0.976, 2.543, 9.622], [2.357, 2.89, 5.323], [8.882, 8.008, 10.082], [7.37, 7.87, 13.794], [6.804, 4.389, 6.035], [5.04, 6.165, 14.327], [1.598, 4.3, 7.332], [6.268, 6.739, 13.386], [5.981, 8.136, 6.073], [8.855, 10.574, 11.492], [1.528, 5.65, 5.122], [8.789, 0.908, 12.948], [9.491, 1.085, 6.242], [6.42, 4.442, 8.97], [8.904, 10.156, 5.79], [3.611, 9.394, 7.568], [0.962, 7.053, 5.803], [5.732, 4.983, 15.21], [0.355, 8.989, 11.575], [9.956, 5.788, 9.188], [0.938, 10.388, 9.468], [7.357, 5.94, 8.862], [9.204, 8.979, 11.402], [4.483, 9.415, 10.702], [8.875, 8.168, 7.516], [4.966, 9.235, 8.459], [0.256, 5.11, 7.835], [5.387, 9.588, 12.015], [9.372, 7.818, 16.104], [3.306, 9.262, 5.969], [1.45, 10.081, 10.977], [9.181, 2.433, 13.174], [8.444, 2.309, 6.022], [2.481, 6.897, 23.622], [4.212, 10.501, 18.597], [2.476, 1.647, 23.625], [0.98, 5.69, 17.858], [5.978, 9.337, 23.68], [5.886, 2.759, 19.161], [4.226, 1.687, 21.67], [5.702, 7.743, 18.691], [9.479, 5.526, 22.15], [4.229, 2.94, 23.255], [0.73, 8.189, 23.252], [2.466, 4.138, 17.549], [7.727, 8.19, 23.252], [2.279, 0.496, 20.032], [0.916, 6.804, 19.498], [9.466, 0.621, 20.034], [7.728, 1.69, 21.67], [0.729, 2.939, 23.253], [0.653, 1.985, 19.339], [2.479, 9.337, 23.684], [2.591, 2.875, 19.288], [0.73, 4.411, 21.864], [0.725, 1.688, 21.668], [2.479, 4.088, 23.682], [9.477, 6.894, 23.622], [7.726, 6.939, 21.668], [6.101, 0.431, 20.119], [2.292, 9.736, 18.393], [5.977, 6.896, 23.622], [9.479, 4.085, 23.676], [2.466, 5.643, 20.108], [2.481, 0.276, 22.156], [9.411, 9.816, 18.467], [5.978, 1.647, 23.625], [5.978, 5.526, 22.151], [9.281, 4.216, 15.762], [9.538, 5.953, 19.935], [7.648, 6.649, 19.354], [6.113, 9.666, 18.489], [7.728, 9.662, 21.864], [5.979, 0.276, 22.155], [9.479, 9.334, 23.676], [5.979, 4.088, 23.679], [7.685, 1.926, 19.617], [4.226, 6.937, 21.665], [0.627, 0.509, 17.915], [4.098, 5.318, 17.942], [2.813, 7.921, 19.014], [6.012, 5.683, 20.112], [4.228, 4.41, 21.865], [4.228, 8.188, 23.252], [0.649, 3.184, 17.697], [2.818, 9.816, 16.462], [7.729, 2.94, 23.253], [9.611, 4.674, 17.628], [4.193, 1.711, 19.593], [4.229, 9.66, 21.866], [3.906, 2.87, 16.83], [4.335, 9.384, 15.12], [4.254, 6.544, 19.469], [9.48, 0.275, 22.153], [0.732, 9.662, 21.866], [2.479, 5.525, 22.152], [7.728, 4.412, 21.863], [5.721, 9.929, 16.587], [0.394, 8.085, 15.622], [7.716, 0.634, 18.037], [0.457, 8.672, 18.952], [4.487, 7.396, 15.283], [9.479, 1.643, 23.625], [0.728, 6.936, 21.668], [9.266, 3.068, 19.226], [0.356, 3.664, 14.281], [1.753, 1.922, 14.518], [5.908, 3.967, 17.197], [7.144, 0.96, 13.222], [7.399, 3.86, 14.013], [7.429, 0.417, 15.631], [8.352, 7.298, 14.948], [9.438, 10.548, 14.153], [4.687, 0.69, 14.034], [2.083, 6.767, 14.754], [3.684, 3.063, 14.647], [10.156, 5.669, 11.739], [9.177, 6.856, 17.404], [6.845, 2.497, 15.746], [8.885, 9.341, 16.563], [2.141, 4.522, 15.587], [7.648, 5.008, 18.144], [1.143, 10.317, 14.95], [7.952, 8.679, 19.19], [2.64, 9.035, 14.045]]}, "run_times": ["melt and quench of 2 cells with the learned potential PET-MAD, 64 runs (164 atoms): 1,919 to 4,267 s each on 4 vCPUs (AMD EPYC, Intel Xeon).", "r²SCAN relaxation in VASP, 128 runs (164 atoms): 941 to 3,904 s each on 16 vCPUs (AMD EPYC, Intel Xeon).", "HSE06 single point in VASP, 4 runs (164 atoms): 1,253 to 2,311 s each on 16 vCPUs (AMD EPYC, Intel Xeon)."]}